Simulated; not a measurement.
{"material": "BaZrO₃/SrZr₀.₇₅Hf₀.₂₅O₃ on BaZrO₃(001)", "family": "junctions of perovskite oxides", "design": {"substrate": "BaZrO3", "face": "001", "first": "BaZrO3", "second": "SrZr0.75Hf0.25O3"}, "junction": "BaZrO₃/SrZr₀.₇₅Hf₀.₂₅O₃ on BaZrO₃(001)", "structure": "perovskite", "substrate": "BaZrO₃", "face": "(001)", "method": {"program": "dft", "version": "0.2.0 for most permittivities and relaxations of superlattices", "settings": "PAW at 520 eV. Each layer is relaxed in r²SCAN as a strained bulk crystal. Its band edges are those of a dielectric-dependent hybrid, which is PBE0 with its share of exact exchange set once to the inverse of the layer's electronic permittivity in r²SCAN. r²SCAN adds the shifts from a finer k-mesh and from spin–orbit coupling. The potentials at the atoms of an r²SCAN superlattice line up the two layers, whose middles are held while the interfaces relax, and the barriers are the mean of its two interfaces'."}, "check_against_measurements": {"summary": "The barrier for holes was compared with five measured junctions (Schafranek et al., 2011; Treske et al., 2015; Baniecki et al., 2017; Kim et al., 2019; Hoffmann et al., 2026), which are too few for a verdict. Two of the five are photoemission values that their authors think 0.3 and 0.4 eV too small, and two more junctions were left out since laboratories disagree. Its mean error was 0.58 eV in a value, more than the measured values' mean size of 0.34 eV, and 0.43 eV in a change between two junctions, which beats predicting no change (0.73 eV) only through one of the five. Two barriers calculated as 1.1 eV were measured as 0.16 and 0.30 eV, and one calculated as −0.54 eV as 0.15 eV. HSE06, which hadn't been chosen beforehand, did better on the same five, with 0.37 eV in a value and 0.16 eV in a change. The barrier for electrons did worse than predicting no change, with a mean error of 1.2 eV on six junctions, whose values were derived from valence offsets and gaps, or from tunnelling fits that their authors call underestimates (Kim et al., 2017 and 2019; Cho et al., 2021). Alloys and the gaps are unchecked.", "properties": {"barrier for holes": {"bar": "missed, with too few cases, an error in a change of 0.43 eV, against a bar of 0.35 and 0.73 for predicting no change, and an error in a value of 0.58 eV, against a bar of 0.17", "least_change_taken_as_resolved": "0.75 eV"}}, "failed": {"barrier for electrons": "an error in a change of 0.83 eV, against a bar of 0.13 and 0.27 for predicting no change"}}, "warnings": "An alloy is one small ordered cell, the interfaces are undoped, and the atoms don't vibrate. Whether a layer could be grown, or would relax its strain, separate or take another structure, is untested. Each bulk layer keeps a centre of inversion, so a ferroelectric is calculated unpolarised. The superlattice's free planes can polarise. In five junctions with a titanate, barring their moves in the plane changed the r²SCAN line-up by up to 0.05 eV. Relaxed in the DFT code's r²SCAN, eleven alloys' lattice constants lay from 0.1% below to 0.8% above the interpolated ones, so an alloy's strains can be out by that much. Two B cations in equal amounts are in rock-salt order, whose gap may be far from a random alloy's. The layers share an AO plane at one interface and a BO₂ plane at the other, and the barriers are the mean of the two. Those planes leave no charge even where the cations' valences differ, so any electron gas is left out.", "definitions": "The barrier for electrons is the second layer's conduction edge less the first's, and that for holes is the first's valence edge less the second's. Of the four methods, the last is the result, and the only one that the check against measurements speaks of. The substrate only sets the lattice in the plane. Strain is positive under tension, against a lattice that in an alloy is interpolated linearly between calculated ones.", "barriers_from_the_first_layer_into_the_second_eV": {"r²SCAN": {"electrons": 0.36, "holes": 0.096}, "HSE06": {"electrons": 0.42, "holes": 0.096}, "dielectric-dependent hybrid": {"electrons": 0.47, "holes": 0.188}, "that hybrid with spin–orbit coupling": {"electrons": 0.488, "holes": 0.194}}, "calculated_alignment": "straddling (type I)", "layers": [{"material": "BaZrO₃", "is_an_ordered_model_of_an_alloy": false, "strains_along_the_cell_vectors_in_the_plane_percent": [0.0, 0.0], "principal_strains_in_the_plane_percent": [0.0, 0.0], "strain_along_the_growth_percent": 0.01, "mean_bonds_A": {"Zr–O": 2.103}, "mean_B_O_B_angles_degrees": {"in the plane": 179.7, "across the plane": 179.6}, "electronic_permittivity_r2scan": 4.48, "share_of_exact_exchange": 0.223, "orbitals_of_the_edges_r2scan": {"valence": {"O 2p": 1.0}, "conduction": {"Zr 4d": 1.0}}, "gap_eV": {"r²SCAN": 3.732, "HSE06": 4.691, "dielectric-dependent hybrid": 5.195, "that hybrid with spin–orbit coupling": 5.163}, "structure_before_relaxing_A": {"symbols": ["O", "O", "O", "O", "O", "O", "O", "O", "O", "O", "O", "O", "Zr", "Zr", "Zr", "Zr", "Ba", "Ba", "Ba", "Ba"], "cell": [[5.947, 0.0, 0.0], [0.0, 5.947, 0.0], [0.0, 0.0, 8.41]], "positions": [[1.338075, 1.635425, -0.210258], [4.311575, 1.338075, 0.210258], [1.635425, 4.608925, -0.210258], [4.608925, 4.311575, 0.210258], [0.297338, 0.0, 2.1025], [2.676162, 2.9735, 2.1025], [1.338075, 1.635425, 4.415258], [4.311575, 1.338075, 3.994742], [1.635425, 4.608925, 4.415258], [4.608925, 4.311575, 3.994742], [-0.297338, 0.0, 6.3075], [3.270838, 2.9735, 6.3075], [0.0, 0.0, 0.0], [2.9735, 2.9735, 0.0], [0.0, 0.0, 4.205], [2.9735, 2.9735, 4.205], [2.9735, 0.0, 2.1025], [0.0, 2.9735, 2.1025], [2.9735, 0.0, 6.3075], [0.0, 2.9735, 6.3075]]}, "structure_after_relaxing_A": {"symbols": ["O", "O", "O", "O", "O", "O", "O", "O", "O", "O", "O", "O", "Zr", "Zr", "Zr", "Zr", "Ba", "Ba", "Ba", "Ba"], "cell": [[5.947, 0.0, 0.0], [0.0, 5.947, 0.0], [0.0, 0.0, 8.410526]], "positions": [[1.486929, 1.486549, 8.405404], [4.460429, 1.486951, 0.005122], [1.486571, 4.460049, 8.405404], [4.460071, 4.460451, 0.005122], [0.007461, -0.000198, 2.102632], [2.966039, 2.973302, 2.102632], [1.486929, 1.486549, 4.210385], [4.460429, 1.486951, 4.200141], [1.486571, 4.460049, 4.210385], [4.460071, 4.460451, 4.200141], [5.939539, 0.000198, 6.307895], [2.980961, 2.973698, 6.307895], [-0.0, -0.0, 0.0], [2.9735, 2.9735, 0.0], [-0.0, -0.0, 4.205263], [2.9735, 2.9735, 4.205263], [2.973296, -0.000427, 2.102632], [0.000204, 2.973073, 2.102632], [2.973704, 0.000427, 6.307895], [-0.000204, 2.973927, 6.307895]]}}, {"material": "SrZr₀.₇₅Hf₀.₂₅O₃", "is_an_ordered_model_of_an_alloy": true, "strains_along_the_cell_vectors_in_the_plane_percent": [2.46, 2.46], "principal_strains_in_the_plane_percent": [2.46, 2.46], "strain_along_the_growth_percent": -1.51, "mean_bonds_A": {"Zr–O": 2.12, "Hf–O": 2.107}, "mean_B_O_B_angles_degrees": {"in the plane": 159.4, "across the plane": 153.6}, "electronic_permittivity_r2scan": 4.21, "share_of_exact_exchange": 0.238, "orbitals_of_the_edges_r2scan": {"valence": {"O 2p": 0.989}, "conduction": {"O 2p": 0.018, "Zr 4d": 0.905, "Hf 5d": 0.067, "Sr 5s": 0.007}}, "gap_eV": {"r²SCAN": 4.188, "HSE06": 5.207, "dielectric-dependent hybrid": 5.853, "that hybrid with spin–orbit coupling": 5.846}, "structure_before_relaxing_A": {"symbols": ["O", "O", "O", "O", "O", "O", "O", "O", "O", "O", "O", "O", "Zr", "Zr", "Zr", "Hf", "Sr", "Sr", "Sr", "Sr"], "cell": [[5.947, 0.0, 0.0], [0.0, 5.947, 0.0], [0.0, 0.0, 8.089004]], "positions": [[1.338075, 1.635425, -0.202227], [4.311575, 1.338075, 0.202227], [1.635425, 4.608925, -0.202227], [4.608925, 4.311575, 0.202227], [0.297347, 0.0, 2.022251], [2.676153, 2.9735, 2.022251], [1.338075, 1.635425, 4.246729], [4.311575, 1.338075, 3.842274], [1.635425, 4.608925, 4.246729], [4.608925, 4.311575, 3.842274], [-0.297347, 0.0, 6.066753], [3.270847, 2.9735, 6.066753], [0.0, 0.0, 0.0], [2.9735, 2.9735, 0.0], [0.0, 0.0, 4.044502], [2.9735, 2.9735, 4.044502], [2.9735, 0.0, 2.022251], [0.0, 2.9735, 2.022251], [2.9735, 0.0, 6.066753], [0.0, 2.9735, 6.066753]]}, "structure_after_relaxing_A": {"symbols": ["O", "O", "O", "O", "O", "O", "O", "O", "O", "O", "O", "O", "Zr", "Zr", "Zr", "Hf", "Sr", "Sr", "Sr", "Sr"], "cell": [[5.947, 0.0, 0.0], [0.0, 5.947, 0.0], [0.001371, -0.000106, 8.083929]], "positions": [[1.33447, 1.642377, 7.759211], [4.307351, 1.331154, 0.321674], [1.64102, 4.615739, 7.762255], [4.613901, 4.304517, 0.324718], [0.465753, 0.104148, 2.022611], [2.514023, 3.072042, 2.028626], [1.358943, 1.631037, 4.36214], [4.318005, 1.354551, 3.723635], [1.630367, 4.592343, 4.360294], [4.589429, 4.315856, 3.721789], [5.482619, -0.104255, 6.061318], [3.434349, 2.874852, 6.055302], [-0.0, 0.0, -0.0], [2.9735, 2.9735, -0.0], [0.000686, -5.3e-05, 4.041964], [2.974186, 2.973447, 4.041964], [3.010336, -0.152157, 2.025768], [-0.036148, 2.822404, 2.025406], [2.938035, 0.15205, 6.058161], [0.037519, 3.124489, 6.058523]]}}], "superlattice": {"thicknesses_A": {"BaZrO₃": 23.1, "SrZr₀.₇₅Hf₀.₂₅O₃": 26.3}, "atoms_held": [1, 3, 6, 8, 11, 14, 17, 20, 23, 26, 29, 31, 34, 36, 39, 42, 45, 48, 51, 53, 56, 59, 63, 66, 70, 73, 76, 79, 82, 85, 89, 92, 95, 98, 102, 105, 108, 111, 115, 118], "structure_before_relaxing_A": {"symbols": ["O", "O", "O", "O", "O", "O", "O", "O", "O", "O", "O", "O", "O", "O", "O", "O", "O", "O", "O", "O", "O", "O", "O", "O", "O", "O", "O", "O", "O", "O", "O", "O", "O", "Zr", "Zr", "Zr", "Zr", "Zr", "Zr", "Zr", "Zr", "Zr", "Zr", "Zr", "Ba", "Ba", "Ba", "Ba", "Ba", "Ba", "Ba", "Ba", "Ba", "Ba", "Ba", "O", "O", "O", "O", "O", "O", "O", "O", "O", "O", "O", "O", "O", "O", "O", "O", "O", "O", "O", "O", "O", "O", "O", "O", "O", "O", "O", "O", "O", "O", "O", "O", "O", "O", "O", "O", "O", "O", "O", "Zr", "Zr", "Zr", "Zr", "Zr", "Zr", "Zr", "Zr", "Zr", "Zr", "Hf", "Hf", "Hf", "Sr", "Sr", "Sr", "Sr", "Sr", "Sr", "Sr", "Sr", "Sr", "Sr", "Sr", "Sr", "Sr"], "cell": [[5.947, 0.0, 0.0], [0.0, 5.947, 0.0], [0.004456, -0.000344, 49.401716]], "positions": [[1.491385, 1.486204, 49.396594], [1.486929, 1.486549, 8.405404], [1.486929, 1.486549, 16.81593], [4.460429, 1.486951, 8.415648], [4.460429, 1.486951, 16.826174], [1.491027, 4.459704, 49.396594], [1.486571, 4.460049, 8.405404], [1.486571, 4.460049, 16.81593], [4.460071, 4.460451, 8.415648], [4.460071, 4.460451, 16.826174], [0.007461, 5.946802, 2.102632], [0.007461, 5.946802, 10.513158], [0.007461, 5.946802, 18.923684], [2.966039, 2.973302, 2.102632], [2.966039, 2.973302, 10.513158], [2.966039, 2.973302, 18.923684], [1.486929, 1.486549, 4.210385], [1.486929, 1.486549, 12.620911], [1.486929, 1.486549, 21.031437], [4.460429, 1.486951, 4.200141], [4.460429, 1.486951, 12.610667], [4.460429, 1.486951, 21.021193], [1.486571, 4.460049, 4.210385], [1.486571, 4.460049, 12.620911], [1.486571, 4.460049, 21.031437], [4.460071, 4.460451, 4.200141], [4.460071, 4.460451, 12.610667], [4.460071, 4.460451, 21.021193], [5.939539, 0.000198, 6.307895], [5.939539, 0.000198, 14.718421], [2.980961, 2.973698, 6.307895], [2.980961, 2.973698, 14.718421], [2.980961, 2.973698, 23.128947], [-0.0, -0.0, -0.0], [5.947, -0.0, 8.410526], [5.947, -0.0, 16.821052], [2.9735, 2.9735, 8.410526], [2.9735, 2.9735, 16.821052], [5.947, -0.0, 4.205263], [5.947, -0.0, 12.615789], [5.947, -0.0, 21.026315], [2.9735, 2.9735, 4.205263], [2.9735, 2.9735, 12.615789], [2.9735, 2.9735, 21.026315], [2.973296, 5.946573, 2.102632], [2.973296, 5.946573, 10.513158], [2.973296, 5.946573, 18.923684], [0.000204, 2.973073, 2.102632], [5.947204, 2.973073, 10.513158], [5.947204, 2.973073, 18.923684], [2.973704, 0.000427, 6.307895], [2.973704, 0.000427, 14.718421], [5.946796, 2.973927, 6.307895], [5.946796, 2.973927, 14.718421], [5.946796, 2.973927, 23.128947], [1.333441, 1.642457, 24.825211], [1.334812, 1.642351, 32.90914], [1.336183, 1.642245, 40.993069], [4.307694, 1.331128, 25.471603], [4.309064, 1.331022, 33.555532], [4.310436, 1.330916, 41.639461], [4.307351, 1.331154, 0.321674], [1.639991, 4.615819, 24.828255], [1.641362, 4.615713, 32.912184], [1.642733, 4.615607, 40.996113], [4.614244, 4.304491, 25.474647], [4.615615, 4.304385, 33.558576], [4.616986, 4.304279, 41.642505], [4.613901, 4.304517, 0.324718], [0.466095, 0.104122, 27.17254], [0.467466, 0.104016, 35.256469], [0.468837, 0.10391, 43.340398], [2.514366, 3.072016, 27.178555], [2.515736, 3.07191, 35.262484], [2.517108, 3.071804, 43.346413], [1.359286, 1.631011, 29.512069], [1.360656, 1.630905, 37.595998], [1.362028, 1.630799, 45.679927], [4.318348, 1.354525, 28.873564], [4.319718, 1.354419, 36.957493], [4.32109, 1.354313, 45.041422], [1.630709, 4.592317, 29.510223], [1.63208, 4.592211, 37.594152], [1.633451, 4.592105, 45.678081], [4.589772, 4.31583, 28.871718], [4.591143, 4.315724, 36.955647], [4.592514, 4.315618, 45.039576], [5.481591, 5.842825, 23.127318], [5.482962, 5.842719, 31.211247], [5.484333, 5.842613, 39.295176], [5.485704, 5.842507, 47.379105], [3.434692, 2.874826, 31.205231], [3.436063, 2.87472, 39.28916], [3.437434, 2.874614, 47.373089], [5.947342, -2.6e-05, 25.149929], [5.948714, -0.000132, 33.233858], [5.950085, -0.000238, 41.317787], [2.973842, 2.973474, 25.149929], [2.975213, 2.973368, 33.233858], [2.976584, 2.973262, 41.317787], [2.9735, 2.9735, 0.0], [5.948028, -7.9e-05, 29.191893], [5.9494, -0.000185, 37.275822], [5.95077, -0.000291, 45.359751], [2.974529, 2.973421, 29.191893], [2.9759, 2.973315, 37.275822], [2.977271, 2.973209, 45.359751], [3.010679, 5.794817, 27.175697], [3.01205, 5.794711, 35.259626], [3.013421, 5.794605, 43.343555], [5.911195, 2.822378, 27.175335], [5.912565, 2.822272, 35.259264], [5.913936, 2.822166, 43.343193], [2.937007, 0.15213, 23.124161], [2.938378, 0.152024, 31.20809], [2.939749, 0.151918, 39.292019], [2.94112, 0.151812, 47.375948], [0.037861, 3.124463, 31.208452], [0.039232, 3.124357, 39.292381], [0.040603, 3.124251, 47.37631]]}, "structure_after_relaxing_A": {"symbols": ["O", "O", "O", "O", "O", "O", "O", "O", "O", "O", "O", "O", "O", "O", "O", "O", "O", "O", "O", "O", "O", "O", "O", "O", "O", "O", "O", "O", "O", "O", "O", "O", "O", "Zr", "Zr", "Zr", "Zr", "Zr", "Zr", "Zr", "Zr", "Zr", "Zr", "Zr", "Ba", "Ba", "Ba", "Ba", "Ba", "Ba", "Ba", "Ba", "Ba", "Ba", "Ba", "O", "O", "O", "O", "O", "O", "O", "O", "O", "O", "O", "O", "O", "O", "O", "O", "O", "O", "O", "O", "O", "O", "O", "O", "O", "O", "O", "O", "O", "O", "O", "O", "O", "O", "O", "O", "O", "O", "O", "Zr", "Zr", "Zr", "Zr", "Zr", "Zr", "Zr", "Zr", "Zr", "Zr", "Hf", "Hf", "Hf", "Sr", "Sr", "Sr", "Sr", "Sr", "Sr", "Sr", "Sr", "Sr", "Sr", "Sr", "Sr", "Sr"], "cell": [[5.947, 0.0, 0.0], [0.0, 5.947, 0.0], [0.004456, -0.000344, 49.401716]], "positions": [[1.39262, 1.590666, 49.167043], [1.486929, 1.486549, 8.405404], [1.492698, 1.481854, 16.771836], [4.460429, 1.486951, 8.415648], [4.468007, 1.496219, 16.879979], [1.591597, 4.564861, 49.168008], [1.486571, 4.460049, 8.405404], [1.479041, 4.454311, 16.754445], [4.460071, 4.460451, 8.415648], [4.454526, 4.467152, 16.866528], [0.188375, 5.952756, 2.105151], [0.007461, 5.946802, 10.513158], [0.141648, 5.927436, 18.922614], [2.786086, 2.978419, 2.103205], [2.966039, 2.973302, 10.513158], [2.823764, 2.995833, 18.921164], [1.517174, 1.454023, 4.296162], [1.486929, 1.486549, 12.620911], [1.50069, 1.485911, 21.166258], [4.485057, 1.508158, 4.127221], [4.460429, 1.486951, 12.610667], [4.461611, 1.485524, 20.83988], [1.456893, 4.427615, 4.295728], [1.486571, 4.460049, 12.620911], [1.538872, 4.512174, 21.215039], [4.436124, 4.481793, 4.126689], [4.460071, 4.460451, 12.610667], [4.486091, 4.448396, 20.885561], [5.887936, 8.9e-05, 6.307937], [5.939539, 0.000198, 14.718421], [3.032808, 2.973868, 6.307483], [2.980961, 2.973698, 14.718421], [3.245334, 2.859957, 23.088096], [-0.017919, 0.030592, 0.00472], [5.947, 0.0, 8.410526], [5.959959, -0.00092, 16.820982], [2.9735, 2.9735, 8.410526], [2.961823, 2.976737, 16.820674], [5.960766, -0.002739, 4.206623], [5.947, 0.0, 12.615789], [5.94267, 0.013659, 21.023924], [2.96028, 2.970666, 4.204716], [2.9735, 2.9735, 12.615789], [2.996726, 2.990774, 21.021511], [2.98205, 5.941096, 2.124588], [2.973296, 5.946573, 10.513158], [2.980131, 5.952214, 18.921103], [-0.007181, 2.967803, 2.125085], [5.947204, 2.973073, 10.513158], [5.944934, 2.974472, 18.900579], [2.979279, -0.002348, 6.312774], [2.973704, 0.000427, 14.718421], [5.94149, 2.97114, 6.312845], [5.946796, 2.973927, 14.718421], [5.97093, 3.005082, 23.068921], [1.394731, 1.59667, 24.934125], [1.334812, 1.642351, 32.90914], [1.337022, 1.642446, 40.990625], [4.357884, 1.360684, 25.439561], [4.309064, 1.331022, 33.555532], [4.310818, 1.332425, 41.641509], [4.354478, 1.384466, 0.202942], [1.678837, 4.631195, 24.837721], [1.641362, 4.615713, 32.912184], [1.641575, 4.615901, 40.994198], [4.624133, 4.312334, 25.421432], [4.615615, 4.304385, 33.558576], [4.616337, 4.305827, 41.645141], [4.568644, 4.356484, 0.205101], [0.450708, 0.060912, 27.175735], [0.467466, 0.104016, 35.256469], [0.470103, 0.110953, 43.339868], [2.529153, 3.101612, 27.180348], [2.515736, 3.07191, 35.262484], [2.515502, 3.075801, 43.345071], [1.356089, 1.633984, 29.493863], [1.360656, 1.630905, 37.595998], [1.348155, 1.648158, 45.679654], [4.317022, 1.352092, 28.862979], [4.319718, 1.354419, 36.957493], [4.310751, 1.348437, 45.054175], [1.631952, 4.591235, 29.523452], [1.63208, 4.592211, 37.594152], [1.646363, 4.609081, 45.67629], [4.595968, 4.308626, 28.879758], [4.591143, 4.315724, 36.955647], [4.601219, 4.310117, 45.052298], [5.590437, 5.969257, 23.089661], [5.480827, 5.846383, 31.212407], [5.484333, 5.842613, 39.295176], [5.528203, 5.856494, 47.37896], [3.435221, 2.867421, 31.205422], [3.436063, 2.87472, 39.28916], [3.397768, 2.886769, 47.370688], [5.984254, -0.022833, 25.14663], [5.948714, -0.000132, 33.233858], [5.950799, -0.000373, 41.317304], [2.982104, 2.959282, 25.158561], [2.975213, 2.973368, 33.233858], [2.97599, 2.973011, 41.317012], [2.994065, 3.004279, -0.001452], [5.94708, -0.005248, 29.193682], [5.9494, -0.000185, 37.275822], [5.957976, -0.000629, 45.359176], [2.979178, 2.977411, 29.192992], [2.9759, 2.973315, 37.275822], [2.968213, 2.97322, 45.358056], [3.01274, 5.8043, 27.145421], [3.01205, 5.794711, 35.259626], [3.016769, 5.791556, 43.347915], [5.925188, 2.816765, 27.180046], [5.912565, 2.822272, 35.259264], [5.910126, 2.818474, 43.347626], [2.983626, 0.102424, 23.05617], [2.937359, 0.154208, 31.206457], [2.939749, 0.151918, 39.292019], [2.961328, 0.148226, 47.398012], [0.039714, 3.123558, 31.207402], [0.039232, 3.124357, 39.292381], [0.021321, 3.120065, 47.400313]]}}, "run_times": ["r²SCAN relaxation of a strained layer in the DFT code, 4 runs (20 atoms): 51 to 105 s each on 16 vCPUs (AMD EPYC, Intel Xeon).", "r²SCAN bands and permittivity of a strained layer in the DFT code, 2 runs (20 atoms): 113 to 234 s each on 16 vCPUs (AMD EPYC, Intel Xeon).", "r²SCAN, HSE06, dielectric-dependent hybrid and spin–orbit levels of a strained layer in the DFT code, 2 runs (20 atoms): 157 to 305 s each on 16 vCPUs (AMD EPYC, Intel Xeon).", "r²SCAN relaxation of the superlattice (120 atoms): 770 s on 16 vCPUs (Intel Xeon)."]}